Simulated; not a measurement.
{"formula": "BiPoI", "space_group": "P3m1", "property": "effective masses", "method": {"name": "r²SCAN+rVV10 without spin–orbit coupling or phonons, as the bare bands' conductivity masses, averaged over each edge's carriers at 300 K", "program": "The DFT code and BoltzTraP2 26.3.1", "known_error": "In our tests on two lead chalcogenides, of whose gaps spin–orbit coupling takes much, masses without it were about four times the measured ones or more."}, "notes": ["A carrier's mass is the harmonic mean over directions.", "The distance to the next band is the least at one k-point, among the states within 0.1 eV of the edge.", "The remaining notes are on the crystal's structure and ground state.", "Nearly all the compounds of Po from which the hull is built are copies of like elements' compounds, so a missing competing phase is likelier than usual.", "Without spin–orbit coupling, the gap in r²SCAN+rVV10 of a compound of Pb, Bi or Po can be far wider than the real one, as it is in PbTe and Bi₂Te₃.", "With spin–orbit coupling a gap in r²SCAN+rVV10 is usually too narrow, so it needn't be nearer the real one than the gap without."], "caution": "Some of these results are doubtful; see the notes after them.", "structure": {"cell": {"a": 4.413, "c": 6.976}, "sites": [["Bi", "1a", 0, 0, 0], ["Po", "1b", "1/3", "2/3", 0.2551], ["I", "1c", "2/3", "1/3", 0.6965]], "relaxed_in": "r²SCAN+rVV10", "starting_structure": "a calculated one, made by putting other elements into a structure from the Materials Project or the Crystallography Open Database, with its cell estimated from like compounds, by learned potentials and a fit to DFT's volumes"}, "values": {"electron_mass_mₑ": 0.22, "electron_masses_by_direction_mₑ": {"in the ab plane": 0.18, "along c": 0.37}, "electron_density_of_states_mass_mₑ": 0.22, "effective_density_of_conduction_states_at_300_K_per_cm3": 2.5e+18, "conduction_bottom_at": "A", "distance_to_the_next_conduction_band_eV": 0.76, "hole_mass_mₑ": 0.53, "hole_masses_by_direction_mₑ": {"in the ab plane": 0.55, "along c": 0.49}, "hole_density_of_states_mass_mₑ": 0.99, "effective_density_of_valence_states_at_300_K_per_cm3": 2.5e+19, "valence_top_at": "A", "distance_to_the_next_valence_band_eV": 0.61}, "ground_state": {"method": "r²SCAN+rVV10", "program": "dft", "energy_above_hull_meV_per_atom": 0, "magnetic_order": "none"}, "notes_on_the_results": {"notes": ["Spin–orbit coupling, which is left out, takes much of HSE06's gap, so the real masses may be far from these, and even several times lighter.", "With spin–orbit coupling HSE06 leaves little or no gap, so the real crystal may be a semimetal without these band edges."]}, "run_times": {"this_property": ["r²SCAN+rVV10 single point with band energies, 7 runs (3 atoms, 240 k-points): from 9 s (bands at 1 k-point) to 39 s (bands at 320 k-points) on 4 vCPUs (AMD EPYC), summing to 2.9 min.", "BoltzTraP2, band interpolation and Boltzmann transport (3 atoms, 2 bands, 743 irreducible k-points): 26 s on 4 vCPUs (Intel Xeon).", "Together these used 13 vCPU-minutes."]}}